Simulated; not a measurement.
{"formula": "Sc2CuGa2", "space_group": "P4/mbm", "property": "relaxed structure and formation energy", "method": {"name": "r²SCAN", "program": "dft", "known_error": "On alloys and other crystals with few anions or none in our tests, it missed measured formation enthalpies by 0.05 eV per atom and volumes by 1.5% on average. Its competing phases and elements may have used any of our builds. Put on one zero, their energies agreed within 0.13 meV per atom in nine of ten, but about one magnetic run in fifty ended in another state."}, "notes": ["A learned potential took the relaxation's first steps, and DFT finished it. No distortion of lower symmetry was looked for, except any that an order of spins or orbitals brings, so the crystal may be unstable against one.", "The hull is built from a list of measured and predicted phases of these elements, in the same method. Most of those were relaxed by a learned potential and then loosely by DFT, which in a few left the potential's cell as it was.", "In our tests the cohesive energies of 22 transition metals missed by 0.4 eV per atom on average, and a compound carries its elements' errors in proportion.", "The states at the Fermi level are averaged over about 0.1 eV.", "The formation energy is relative to hcp Sc (ferromagnetic in r²SCAN, unlike the real metal; the moments lower that metal by about 40 meV per Sc atom), fcc Cu and α-Ga."], "values": {"formation_energy_eV_per_atom": -0.547, "energy_above_hull_meV_per_atom": 63, "cohesive_energy_eV_per_atom": 4.07, "band_gap_eV": 0.0, "states_at_fermi_level_per_eV_per_atom": 0.6, "unenhanced_sommerfeld_coefficient_mJ_per_K2_per_mol_of_atoms": 1.41, "density_g_per_cm3": 5.48, "volume_Å3_per_atom": 17.74, "magnetic_order": "none", "dimensions_of_bonding": 3, "is_polar": false, "nearest_neighbours_Å": {"Cu–Ga": 2.51, "Sc–Ga": 2.76}, "neighbours": {"Sc": "6 Ga (2 at 2.76 and 4 at 2.91 Å), 5 Sc (1 at 3.08 and 4 at 3.41 Å) and 4 Cu at 3.21 Å", "Cu": "4 Ga at 2.51 Å and 8 Sc at 3.21 Å [cuboctahedron]", "Ga": "2 Cu at 2.51 Å, 1 Ga at 2.54 Å and 6 Sc (2 at 2.76 and 4 at 2.91 Å)"}, "lowest_mixture_of_other_formulas": [{"formula": "ScCuGa", "space_group": "Imm2", "share_of_atoms": 0.6, "formation_energy_eV_per_atom": -0.561, "structure_is_from": "Alexandria"}, {"formula": "ScGa", "space_group": "Cmcm", "share_of_atoms": 0.4, "formation_energy_eV_per_atom": -0.683, "structure_is_from": "the Materials Project"}], "energy_above_that_mixture_meV_per_atom": 63}, "structure": {"cell": {"a": 6.478, "c": 4.226}, "sites": [["Sc", "4g", 0.1681, 0.6681, 0], ["Cu", "2b", 0, 0, 0.5], ["Ga", "4h", 0.3612, 0.8612, 0.5]], "relaxed_in": "r²SCAN", "before_relaxation": {"source": "a calculated one from the Alexandria database", "space_group": "P4/mbm", "cell": {"a": 6.534, "c": 4.25}, "sites": [["Sc", "4g", 0.1678, 0.6678, 0], ["Cu", "2b", 0, 0, 0.5], ["Ga", "4h", 0.3613, 0.8613, 0.5]]}}, "notes_on_the_results": {"notes": ["Another structure of this formula, one from Alexandria in space group C2/m, lies 50 meV per atom below the crystal. That structure has a formation energy of −0.597 eV per atom and 17.8 Å³ per atom, and is listed with 10 atoms in its primitive cell. On its own mesh of k-points, that structure's gap is zero in r²SCAN.", "No lower state came from starting with parallel or opposed spins. The first, coarse run had moments, which died in the relaxation."]}, "run_times": {"relaxation_and_ground_state": ["The learned potential PET-MAD, first guess at the structure, which DFT may not use (10 atoms): 13 s on 4 vCPUs (Intel Xeon).", "r²SCAN single point, 15 runs: from 7 s (10 atoms, 180 k-points, light settings) to 37 s (20 atoms, 96 k-points, spin-polarised, light settings) on 4 vCPUs, summing to 4.5 min.", "r²SCAN single point, 2 runs (20 atoms, 96 k-points, spin-polarised, light settings): 11 to 12 s each on 16 vCPUs (AMD EPYC).", "r²SCAN relaxation, 3 runs (10 atoms): from 9 s (504 k-points, 4 steps) to 16 s (192 k-points, spin-polarised, 5 steps) on 16 vCPUs (AMD EPYC), summing to 38 s.", "r²SCAN single point with band energies (10 atoms, 250 k-points, bands at 138 k-points): 12 s on 16 vCPUs (AMD EPYC).", "Together these used 38 vCPU-minutes."]}}